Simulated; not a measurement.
{"formula": "HgGa2SeS3", "space_group": "P1", "property": "relaxed structure and formation energy", "method": {"name": "r²SCAN", "program": "dft", "known_error": "On compounds other than oxides and halides in our tests, it missed measured formation enthalpies by 0.06 eV per atom and volumes by 1.6% on average. Its competing phases and elements may have used any of our builds. Put on one zero, their energies agreed within 0.13 meV per atom in nine of ten, but about one magnetic run in fifty ended in another state."}, "notes": ["A learned potential took the relaxation's first steps, and DFT finished it. No distortion of lower symmetry was looked for, except any that an order of spins or orbitals brings, so the crystal may be unstable against one.", "The values with spin–orbit coupling rest on a further run, with no atom moved. All the others leave it out.", "The hull is built from a list of measured and predicted phases of these elements, in the same method. Most of those were relaxed by a learned potential and then loosely by DFT, which in a few left the potential's cell as it was.", "A label such as Ga1 counts that element's sites, in the structure's order.", "Our list of phases has no other structure of this formula, so none was compared.", "The gap in r²SCAN is typically 20 to 30% too narrow, by our tests."], "structure": {"cell": {"a": 5.615, "b": 5.678, "c": 6.495, "alpha": 114.86, "beta": 114.82, "gamma": 90.84}, "sites": [["Hg", "1a", 0, 0, 0], ["Ga", "1a", 0.2457, 0.7428, 0.4947], ["Ga", "1a", 0.4991, 0.5069, 0.0026], ["Se", "1a", 0.5983, 0.1395, 0.7122], ["S", "1a", 0.1402, 0.6011, 0.7341], ["S", "1a", 0.401, 0.4105, 0.2703], ["S", "1a", 0.8695, 0.8582, 0.2719]], "relaxed_in": "r²SCAN", "before_relaxation": {"source": "a calculated one from the Open Quantum Materials Database", "space_group": "P1", "cell": {"a": 5.653, "b": 5.724, "c": 6.55, "alpha": 114.69, "beta": 114.68, "gamma": 90.89}, "sites": [["Hg", "1a", 0, 0, 0], ["Ga", "1a", 0.2414, 0.743, 0.4949], ["Ga", "1a", 0.4965, 0.5079, 0.0034], ["Se", "1a", 0.5964, 0.1394, 0.7124], ["S", "1a", 0.1347, 0.5982, 0.733], ["S", "1a", 0.3991, 0.4114, 0.2726], ["S", "1a", 0.8656, 0.86, 0.2727]]}}, "values": {"formation_energy_eV_per_atom": -0.657, "energy_above_hull_meV_per_atom": 3, "cohesive_energy_eV_per_atom": 3.16, "band_gap_eV": 1.83, "gap_is_direct": true, "least_direct_gap_eV": 1.83, "density_g_per_cm3": 5.16, "volume_Å3_per_atom": 23.7, "magnetic_order": "none", "formation_energy_with_spin_orbit_eV_per_atom": -0.661, "band_gap_with_spin_orbit_eV": 1.8, "least_direct_gap_with_spin_orbit_eV": 1.8, "dimensions_of_bonding": 3, "is_polar": true, "nearest_neighbours_Å": {"Ga–S": 2.29, "Ga–Se": 2.41, "Hg–S": 2.56}, "neighbours": {"Hg": "3 S (1 at 2.56 and 2 at 2.58 Å) and 1 Se at 2.64 Å [HgS₃Se tetrahedron, angles 105 to 114°]", "Ga1 and Ga2": "3 S at 2.29 Å and 1 Se at 2.41 to 2.42 Å [GaS₃Se tetrahedron, angles 103 to 119°]", "Se": "2 Ga at 2.41 and 2.42 Å and 1 Hg at 2.64 Å", "S1, S2 and S3": "2 Ga at 2.29 Å (112 to 113° apart) and 1 Hg at 2.56 to 2.58 Å"}, "shortest_distances_of_other_pairs_Å": {"Ga–Ga": 3.78, "Hg–Ga": 3.83}, "lowest_mixture_of_other_formulas": [{"formula": "HgGa2S4", "space_group": "I-4", "share_of_atoms": 0.75, "formation_energy_eV_per_atom": -0.677, "structure_is_from": "the Materials Project"}, {"formula": "HgGa2Se4", "space_group": "I-4", "share_of_atoms": 0.25, "formation_energy_eV_per_atom": -0.608, "structure_is_from": "the Materials Project"}], "energy_above_that_mixture_meV_per_atom": 3}, "notes_on_the_results": {"notes": ["Through its 1 Se and 3 S, Hg shares corners with 8 Ga. Through its 1 Se and 3 S, each Ga shares corners with 4 Hg and 4 Ga (Ga–S/Se–Ga 110 to 113°).", "The formation energy is relative to solid Hg, α-Ga, trigonal Se and orthorhombic S₈.", "No moments survive from a start with parallel spins.", "The band gap is direct, at Γ."]}, "run_times": {"relaxation_and_ground_state": ["The learned potential PET-MAD, first guess at the structure, which DFT may not use (7 atoms): 14 s on 4 vCPUs (AMD EPYC).", "r²SCAN single point, 2 runs (7 atoms): 10 s (45 k-points) and 21 s (4×4×4 k-mesh, spin-polarised) on 4 vCPUs (Intel Xeon).", "r²SCAN single point (7 atoms, 294 k-points): 14 s on 16 vCPUs (Intel Xeon).", "r²SCAN relaxation (7 atoms, 4×4×4 k-mesh, 5 steps): 31 s on 4 vCPUs (Intel Xeon).", "r²SCAN single point with band energies (7 atoms, 4×4×4 k-mesh, bands at 245 k-points): 7 s on 16 vCPUs (AMD EPYC).", "r²SCAN single point with band energies (7 atoms, 4×4×4 k-mesh, bands at 7 k-points): 12 s on 4 vCPUs (Intel Xeon).", "r²SCAN+SOC single point with band energies (7 atoms, 45 k-points, bands at 11 k-points): 10 s on 16 vCPUs (Intel Xeon).", "Together these used 14 vCPU-minutes."]}}